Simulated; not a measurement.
{"formula": "AgAuS4", "space_group": "P2/c", "property": "spin–orbit splittings at the band edges", "method": {"name": "r²SCAN with spin–orbit coupling", "program": "dft", "known_error": "In our tests on 11 semiconductors with no atom heavier than tellurium, r²SCAN's split-off energies were typically 5% under the measured ones (in Carrier and Wei, arXiv:cond-mat/0403409), while its gaps are usually too narrow, and its spin splittings have had only one test against measurement (Sakano et al., arXiv:1205.3005)."}, "notes": ["The bands, and so the gap, were made self-consistent with spin–orbit coupling, with no atom moved.", "The crystal has an inversion, which with time reversal keeps every level twofold, so no band's spins are split.", "Coordinates of k are in the reciprocal axes of the conventional cell.", "The remaining notes are on the crystal's structure and ground state.", "r²SCAN puts Cu's and Ag's filled d levels too high, so such a compound's gap is typically 0.6 to 1.1 eV too narrow, and can close."], "values": {"r²SCAN_gap_without_the_coupling_eV": 0.51, "r²SCAN_gap_with_the_coupling_eV": 0.53, "valence_top_at": "near k = (0.03, 0.49, 0.45)", "conduction_bottom_at": "zone-boundary point k = (0, 0.5, 0)", "valence_spin_splitting_meV": 0, "valence_spin_splitting_coefficient_α_eV_Å": 0, "conduction_spin_splitting_meV": 0, "conduction_spin_splitting_coefficient_α_eV_Å": 0}, "structure": {"cell": {"a": 8.051, "b": 4.242, "c": 8.661, "beta": 121.95}, "sites": [["Ag", "2e", 0, 0.0151, 0.25], ["Au", "2b", 0.5, 0.5, 0], ["S", "4g", 0.2184, 0.4264, 0.2014], ["S", "4g", 0.2973, 0.1612, 0.0512]], "relaxed_in": "r²SCAN", "starting_structure": "a calculated one from the Open Quantum Materials Database"}, "ground_state": {"method": "r²SCAN", "program": "dft", "energy_above_hull_meV_per_atom": 14, "magnetic_order": "none"}, "notes_on_the_results": {"notes": ["Without the coupling, neither edge is a threefold level that lies clear of the other bands, so no split-off energy is given."]}, "run_times": {"this_property": ["r²SCAN+SOC single point with band energies (12 atoms, 64 k-points, with a search for the band edges over many further k-points): 19 s on 16 vCPUs (AMD EPYC)."]}}